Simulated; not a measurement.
{"formula": "Sc4Co3Ga16", "space_group": "P4/mmm", "property": "electric field gradients and quadrupole couplings", "method": {"name": "r²SCAN", "program": "dft", "known_error": "In our tests on 74 crystals, 83 quadrupole couplings of various elements lay typically 10% from the measured ones, and within 25% four times in five, though small ones can be far off."}, "notes": ["The gradients are for atoms at rest. Vzz is the tensor's principal value of largest size. A coupling is the size of eQVzz/h, for the isotope's tabulated quadrupole moment Q (Stone, IAEA, INDC(NDS)-0833, 2021). A site's number counts its element's sites in the structure's order.", "The remaining notes are on the crystal's structure and ground state.", "r²SCAN puts the magnetic metals Cr, Fe and Co too low in energy beside many of their compounds, so one that has been made can seem unstable, most of all where that element is among its competing phases."], "caution": "Some of these results are doubtful; see the notes after them.", "values": {"sites": {"Sc": {"Vzz_1e21_V_per_m2": 1.05, "asymmetry": 0.63, "isotope": "45Sc", "quadrupole_coupling_size_MHz": 5.58, "highest_NQR_line_MHz": 1.15}, "Co1": {"Vzz_1e21_V_per_m2": -1.2, "asymmetry": 0.0, "isotope": "59Co", "quadrupole_coupling_size_MHz": 12.2, "highest_NQR_line_MHz": 2.61}, "Co2": {"Vzz_1e21_V_per_m2": -1.25, "asymmetry": 0.27, "isotope": "59Co", "quadrupole_coupling_size_MHz": 12.6, "highest_NQR_line_MHz": 2.69}, "Ga1": {"Vzz_1e21_V_per_m2": -3.35, "asymmetry": 0.0, "Vzz_axis": "along c (towards a neighbouring Co)", "isotope": "69Ga", "quadrupole_coupling_size_MHz": 13.8, "highest_NQR_line_MHz": 6.92}, "Ga2": {"Vzz_1e21_V_per_m2": 5.38, "asymmetry": 0.0, "Vzz_axis": "along c", "isotope": "69Ga", "quadrupole_coupling_size_MHz": 22.2, "highest_NQR_line_MHz": 11.1}, "Ga3": {"Vzz_1e21_V_per_m2": 4.09, "asymmetry": 0.11, "Vzz_axis": "along c", "isotope": "69Ga", "quadrupole_coupling_size_MHz": 16.9, "highest_NQR_line_MHz": 8.47}, "Ga4": {"Vzz_1e21_V_per_m2": 12.4, "asymmetry": 0.41, "Vzz_axis": "at 87° to its shortest bond (to Co)", "isotope": "69Ga", "quadrupole_coupling_size_MHz": 51.2, "highest_NQR_line_MHz": 26.3}}}, "structure": {"cell": {"a": 5.845, "c": 10.71}, "sites": [["Sc", "4i", 0, 0.5, 0.1947], ["Co", "1a", 0, 0, 0], ["Co", "2e", 0, 0.5, 0.5], ["Ga", "2g", 0, 0, 0.2173], ["Ga", "2h", 0.5, 0.5, 0.1948], ["Ga", "4j", 0.2796, 0.2796, 0], ["Ga", "8r", 0.2505, 0.2505, 0.3807]], "relaxed_in": "r²SCAN", "starting_structure": "a calculated one from the Alexandria database"}, "ground_state": {"method": "r²SCAN", "program": "dft", "energy_above_hull_meV_per_atom": 3, "magnetic_order": "none"}, "notes_on_the_results": {"notes": ["By Löwdin's projections, Ga2's p orbital along the axis of Vzz holds 0.64 electrons, and the two across it 0.79 each on average; Ga3's p orbital along the axis of Vzz holds 0.72 electrons, and the two across it 0.76 each on average; Ga4's p orbital along the axis of Vzz holds 0.56 electrons, and the two across it 0.81 each on average. These counts move charge from anions to cations, so they compare only between sites with like neighbours, and to about 0.03 electron. In our tests such counts followed large changes of a gradient, but not always those of about 10%.", "At Sc, Co1 and Co2, a coarser mesh of k-points may change the gradient by up to a quarter, or by 0.04 × 10²¹ V/m² where it is small."]}, "run_times": {"this_property": ["r²SCAN single point with electric field gradients, 2 runs (23 atoms): 25 s (294 k-points) and 38 s (512 k-points) on 16 vCPUs (Intel Xeon).", "r²SCAN single point (23 atoms, 294 k-points): 36 s on 16 vCPUs (Intel Xeon).", "Together these used 26 vCPU-minutes."]}}